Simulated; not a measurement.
{"formula": "Bi2MgFeO6", "space_group": "R3", "property": "altermagnetism and spin splitting", "method": {"name": "r²SCAN+U (U = 2.5 eV on Fe)", "program": "dft", "known_error": "Its classing of a given order agreed with a second analysis for all 137 antiferromagnets in our tests, so it is as sure as the calculated order and structure."}, "notes": ["These values belong to the calculated collinear order, which may well not be the real one, and another order would have others.", "The values leave out spin–orbit coupling.", "The remaining notes are on the crystal's structure and ground state.", "In our tests on oxides, the gap in r²SCAN with a U missed measured ones by 0.5 eV on average, and was about as often too wide as too narrow.", "r²SCAN+U can choose the wrong magnetic order, or give one to a crystal that really has none."], "caution": "The crystal's structure or ground state is in some doubt; see the notes after the results.", "structure": {"cell": {"a": 5.549, "c": 14.145}, "sites": [["Bi", "3a", 0, 0, 0], ["Bi", "3a", 0, 0, 0.4945], ["Mg", "3a", 0, 0, 0.2155], ["Fe", "3a", 0, 0, 0.7161], ["O", "9b", 0.0727, 0.3605, 0.282], ["O", "9b", 0.0937, 0.7436, 0.7798]], "relaxed_in": "r²SCAN+U (U = 2.5 eV on Fe)", "starting_structure": "a calculated one, made by putting other elements into a structure from the Materials Project or the Crystallography Open Database and relaxing it with the learned potential PET-OMat"}, "values": {"is_altermagnet": false, "largest_spin_moment_within_a_sphere_μB": 3.93}, "ground_state": {"method": "r²SCAN+U", "program": "dft", "energy_above_hull_meV_per_atom": 78, "magnetic_order": "antiferromagnetic", "kind_of_order_is_decided_in_this_method": false}, "notes_on_the_results": {"notes": ["In the calculated order, spins are opposed in 2/3 of the Fe–Fe pairs at 5.55 Å and in half at 5.70 Å. The real crystal's pattern can be another.", "It isn't an altermagnet, since a translation takes one spin's atoms to the other's, which makes the two spins' bands the same at every k-point. None of the orders that were searched is one.", "The remaining notes are on the crystal's structure and ground state.", "The magnetic order is undecided, since the states that were compared may fill their orbitals differently.", "In its magnetic order, a distortion shifts atoms by up to 0.02 Å, which is averaged out in the structure that is given.", "The ground state's band edges weren't searched for again with spin–orbit coupling, so its gap with that may be too wide."]}}